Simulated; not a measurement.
{"formula": "Ti4WC5", "space_group": "R-3m", "property": "relaxed structure and formation energy", "method": {"name": "r²SCAN", "program": "dft", "known_error": "On alloys and other crystals with few anions or none in our tests, it missed measured formation enthalpies by 0.05 eV per atom and volumes by 1.5% on average. Its competing phases and elements may have used any of our builds. Put on one zero, their energies agreed within 0.13 meV per atom in nine of ten, but about one magnetic run in fifty ended in another state."}, "notes": ["A learned potential took the relaxation's first steps, and DFT finished it. No distortion of lower symmetry was looked for, except any that an order of spins or orbitals brings, so the crystal may be unstable against one.", "The values with spin–orbit coupling rest on a further run, with no atom moved. All the others leave it out.", "The hull is built from a list of measured and predicted phases of these elements, in the same method. Most of those were relaxed by a learned potential and then loosely by DFT, which in a few left the potential's cell as it was.", "In our tests the cohesive energies of 22 transition metals missed by 0.4 eV per atom on average, and a compound carries its elements' errors in proportion.", "The states at the Fermi level are averaged over about 0.1 eV.", "A label such as Ti1 counts that element's sites, in the structure's order.", "The formation energy is relative to ω-Ti (lower in r²SCAN than its usual form), bcc W and graphite.", "Our list of phases has no other structure of this formula, so none was compared.", "The relaxed crystal is itself among the listed phases, one from the Materials Project."], "values": {"formation_energy_eV_per_atom": -0.797, "energy_above_hull_meV_per_atom": 48, "cohesive_energy_eV_per_atom": 7.27, "band_gap_eV": 0.0, "states_at_fermi_level_per_eV_per_atom": 0.2, "unenhanced_sommerfeld_coefficient_mJ_per_K2_per_mol_of_atoms": 0.46, "density_g_per_cm3": 7.11, "volume_Å3_per_atom": 10.16, "magnetic_order": "none", "formation_energy_with_spin_orbit_eV_per_atom": -0.79, "band_gap_with_spin_orbit_eV": 0.0, "states_at_fermi_level_with_spin_orbit_per_eV_per_atom": 0.2, "dimensions_of_bonding": 3, "is_polar": false, "nearest_neighbours_Å": {"Ti–C": 2.15, "W–C": 2.17}, "neighbours": {"Ti1": "6 C (3 at 2.16 and 3 at 2.17 Å) and 12 Ti (3 at 3.05 and 9 at 3.06 Å) [TiC₆ octahedron]", "Ti2": "6 C (3 at 2.15 and 3 at 2.18 Å), 9 Ti at 3.06 Å and 3 W at 3.09 Å [TiC₆ octahedron]", "W": "6 C at 2.17 Å, 6 W at 3.06 Å and 6 Ti at 3.09 Å [WC₆ octahedron]", "C1": "6 Ti at 2.16 Å", "C2": "6 Ti (3 at 2.15 and 3 at 2.17 Å)", "C3": "3 W at 2.17 Å and 3 Ti at 2.18 Å"}, "lowest_mixture_of_other_formulas": [{"formula": "Ti5WC6", "space_group": "C2/m", "share_of_atoms": 0.8, "formation_energy_eV_per_atom": -0.87, "structure_is_from": "Alexandria"}, {"formula": "Ti2WC3", "space_group": "P6_3/mmc", "share_of_atoms": 0.2, "formation_energy_eV_per_atom": -0.743, "structure_is_from": "our own calculations"}], "energy_above_that_mixture_meV_per_atom": 48}, "structure": {"cell": {"a": 3.058, "c": 37.647}, "sites": [["Ti", "6c", 0, 0, 0.1997], ["Ti", "6c", 0, 0, 0.4007], ["W", "3a", 0, 0, 0], ["C", "3b", 0, 0, 0.5], ["C", "6c", 0, 0, 0.0999], ["C", "6c", 0, 0, 0.3]], "relaxed_in": "r²SCAN", "before_relaxation": {"source": "a calculated one from the Materials Project", "space_group": "R-3m", "cell": {"a": 3.066, "c": 37.747}, "sites": [["Ti", "6c", 0, 0, 0.1997], ["Ti", "6c", 0, 0, 0.4007], ["W", "3a", 0, 0, 0], ["C", "3b", 0, 0, 0.5], ["C", "6c", 0, 0, 0.1], ["C", "6c", 0, 0, 0.2999]]}}, "notes_on_the_results": {"notes": ["Through its 6 C, Ti1 shares edges with 12 Ti, and corners with 6 Ti (Ti–C–Ti 179 to 180°). Through its 6 C, Ti2 shares edges with 9 Ti and 3 W, and corners with 3 Ti (Ti–C–Ti 179°) and 3 W. Through its 6 C, W shares edges with 6 Ti and 6 W, and corners with 6 Ti.", "No lower state came from starting with parallel or opposed spins.", "Its electrons could fill whole bands, but these overlap the next by at least 1.38 eV."]}, "run_times": {"relaxation_and_ground_state": ["r²SCAN single point, 11 runs: from 4 s (10 atoms, 338 k-points, light settings) to 34 s (20 atoms, 200 k-points, spin-polarised, light settings) on 4 vCPUs, summing to 1.9 min.", "r²SCAN single point (20 atoms, 196 k-points, spin-polarised, light settings): 18 s on 16 vCPUs (Intel Xeon).", "r²SCAN relaxation (10 atoms, 400 k-points, 5 steps): 6 s on 4 vCPUs (AMD EPYC 9R45).", "r²SCAN single point with band energies (10 atoms, 578 k-points, bands at 228 k-points): 31 s on 4 vCPUs (Intel Xeon Platinum 8259CL).", "r²SCAN single point with density of states (10 atoms, 200 k-points, 1,600-point k-mesh for the density of states): 8 s on 4 vCPUs (AMD EPYC).", "r²SCAN+SOC single point with density of states (10 atoms, 200 k-points, 1,600-point k-mesh for the density of states): 3 s on one H100 GPU.", "Together these used 16 vCPU-minutes and 3 s of an H100."]}}